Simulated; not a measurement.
{"formula": "YAg3Te3", "space_group": "R-3", "property": "Raman spectrum", "method": {"name": "harmonic modes at Γ, from force constants by displacements in r²SCAN+rVV10, and Born charges and Raman tensors by perturbation theory in r²SCAN, with Placzek's formula for a powder's areas at 532 nm and 300 K, off resonance", "program": "The DFT code, with our own scripts for the modes, their symmetries and their areas", "known_error": "In our tests on 40 insulators, half of 110 measured Raman lines were met within 1.4%, and nine in ten within 7%; the line of largest area was the one that is measured strongest in 8 of 10 crystals (whose spectra we took from memory), and no efficiency was set against a measured one."}, "notes": ["Strongest means of largest area. Widths aren't calculated, and a narrow line may stand taller.", "Only a few kinds of bond are examined in naming a mode's motion, so it may also stretch others.", "The values leave out spin–orbit coupling.", "The remaining notes are on the crystal's structure and ground state.", "r²SCAN+rVV10 puts Cu's and Ag's filled d levels too high, so such a compound's gap is typically 0.6 to 1.1 eV too narrow, and can close.", "With spin–orbit coupling a gap in r²SCAN+rVV10 is usually too narrow, so it needn't be nearer the real one than the gap without."], "caution": "Some of these results are doubtful; see the notes after them.", "structure": {"cell": {"a": 7.726, "c": 21.998}, "sites": [["Ag", "18f", 0.0058, 0.3626, 0.3693], ["Y", "6c", 0, 0, 0.1677], ["Te", "18f", 0.0007, 0.3187, 0.5734]], "relaxed_in": "r²SCAN+rVV10", "starting_structure": "a calculated one from the Open Quantum Materials Database"}, "values": {"lines_allowed_by_symmetry": 14, "strongest_line_cm-1": 53, "strongest_line_percent_of_area": 27, "strongest_line_efficiency_1e-9_per_cm_per_sr": 4100, "total_efficiency_1e-9_per_cm_per_sr": 15000, "lines": [{"frequency_cm-1": 33, "symmetry": "Eg", "area_percent_of_strongest": null, "kinetic_energy_and_motion": "Ag 58%, Te 39%"}, {"frequency_cm-1": 34, "symmetry": "Ag", "area_percent_of_strongest": null, "kinetic_energy_and_motion": "Ag 75%"}, {"frequency_cm-1": 52, "symmetry": "Ag", "area_percent_of_strongest": 16, "kinetic_energy_and_motion": "Ag 63%, Te 33%"}, {"frequency_cm-1": 53, "symmetry": "Eg", "area_percent_of_strongest": 100, "kinetic_energy_and_motion": "Ag 83%, Te 17%"}, {"frequency_cm-1": 61, "symmetry": "Eg", "area_percent_of_strongest": 84, "kinetic_energy_and_motion": "Ag 66%, Te 31%"}, {"frequency_cm-1": 76, "symmetry": "Ag", "area_percent_of_strongest": 28, "kinetic_energy_and_motion": "Y 45%, Ag 39%, Te 16%"}, {"frequency_cm-1": 90, "symmetry": "Ag", "area_percent_of_strongest": 21, "kinetic_energy_and_motion": "Ag 75%, Y 19%"}, {"frequency_cm-1": 97, "symmetry": "Eg", "area_percent_of_strongest": 6, "kinetic_energy_and_motion": "Te 46%, Y 38%, Ag 16%"}, {"frequency_cm-1": 118, "symmetry": "Eg", "area_percent_of_strongest": 28, "kinetic_energy_and_motion": "Te 76%, Ag 23%; stretches Ag–Te"}, {"frequency_cm-1": 125, "symmetry": "Ag", "area_percent_of_strongest": 48, "kinetic_energy_and_motion": "Te 71%, Ag 24%; stretches Ag–Te"}, {"frequency_cm-1": 135, "symmetry": "Ag", "area_percent_of_strongest": 4, "kinetic_energy_and_motion": "Te 74%; stretches Ag–Te"}, {"frequency_cm-1": 140, "symmetry": "Eg", "area_percent_of_strongest": 6, "kinetic_energy_and_motion": "Ag 51%, Te 48%; stretches Ag–Te"}, {"frequency_cm-1": 143, "symmetry": "Ag", "area_percent_of_strongest": 5, "kinetic_energy_and_motion": "Te 88%; stretches Ag–Te"}, {"frequency_cm-1": 157, "symmetry": "Eg", "area_percent_of_strongest": 20, "kinetic_energy_and_motion": "Y 55%, Te 43%"}], "optical_modes_by_where_symmetry_allows_them": {"Raman": "7Ag + 7Eg", "infrared": "6Au + 6Eu"}, "mean_electronic_permittivity": 10.12}, "ground_state": {"method": "r²SCAN+rVV10", "program": "dft", "energy_above_hull_meV_per_atom": 11, "magnetic_order": "none"}, "notes_on_the_results": {"notes": ["Its lines under 50 cm⁻¹ aren't counted among the strongest, in the shares or in the efficiencies. They lie close to the laser's own line, and their areas go nearly as the inverse square of an unsure frequency. As calculated, and in percent of the strongest line above 50 cm⁻¹, those areas are 99 at 33 and 4 at 34 cm⁻¹.", "The line at 61 cm⁻¹ is 84% as strong as the strongest, so a small error could make them change places.", "With a least direct gap of only 1.38 eV in r²SCAN+rVV10, the Raman strengths are rough, and in our test a gap of 1.2 eV gave ZnO the wrong strongest line. They grow fast as a gap narrows, so any error in the gap shows in them, and a laser of 2.33 eV that is near the real gap, or above it, gives other strengths, by resonance.", "A separate calculation of its harmonic spectrum, by frozen waves, found no imaginary mode at its own wavevectors."]}, "run_times": {"this_property": ["r²SCAN+rVV10 finite-difference Γ-point phonons with their ground state (14 atoms, 4×4×4 k-mesh): 3.3 min on 16 vCPUs (Intel Xeon).", "r²SCAN DFPT permittivity and Born charges with their ground state (14 atoms, 4×4×4 k-mesh, further k-points of its own for the field's response): 1.8 min on 16 vCPUs (AMD EPYC).", "r²SCAN DFPT Raman tensors and χ⁽²⁾ with their ground state (14 atoms, 3×3×3 k-mesh, 6×6×6 k-mesh for the density and further k-points of its own for the field's response): 8.2 min on 16 vCPUs (AMD EPYC).", "Together these used 3.5 vCPU-hours."]}}